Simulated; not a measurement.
{"title": "Solution and diffusion of H in amorphous Cu₆₀Zr₄₀", "host": "amorphous Cu₆₀Zr₄₀", "guest": "H", "method": "Plane-wave PAW DFT in VASP 6.6.1, as means over periodic cells of 100 to 120 atoms that learned potentials quenched. The learned potential PET-MAD-S 1.6 mapped the guest's sites and hops. r²SCAN chose among them, and relaxed the lowest site and the highest saddle. PBEsol and RPBE are single points on those structures, scaled to their own volumes of the host, and may themselves prefer others. The searches, relaxations and vibrations used 400 eV, the k-point (¼, ¼, ¼), Gaussian smearing of 0.15 eV and, for most elements, cheaper PAW files. The final single points used 500 eV, a shifted 2×2×2 mesh and smearing of 0.1 eV, extrapolated to none, with the files H_GW, Cu_GW, Zr_sv. Atoms were moved without spin. r²SCAN's final run was repeated from starting moments for the glass alone, and for another structure if that or a rough test of its own gained over 0.01 eV. The lower counts, and the other methods have no spin. r²SCAN favours moments, so a few μB in a cell needn't mean that the real glass is magnetic. The potential's own forces on the glass alone were subtracted from it, and we added weak springs against the glass's rearrangements, which it puts too low. Sites and tops were ranked by DFT's single points, less the potential's estimate of their further relaxation, and it also chose the steps of DFT's relaxations. The highest saddle was converged on DFT's forces, has a negative curvature along its mode, and was relaxed to both sides. The energies of the other sites and tops are r²SCAN's single points at structures that the potential relaxed, and so are too high, and can lie over the converged saddle. The chain's neighbours and jumps are all the potential's, and its sample of places is spread evenly over the potential's ranking.", "lab_check": "Its check against measurements missed. With zero-point terms, the main method's activation energies for H's hops in Pd–Si, Pd–Cu–Si and Fe–Ni–B were off by +32, +43 and −3%, or 26% on average, for a mark of 25% that was set beforehand. Four of those six measurements are of local hops, and against the two of long-range diffusion ours are about 50 and 80% too high. Near room temperature D was too low in all four glasses, by about 4 times (Fe–Ni–B), 30 (Pd–Si), several hundred or more (Ni–P) and 10⁵ (Ni–Zr, whose samples had less Zr and a few per cent of H). As effective barriers those are 34% too high on average, for the same mark, and their differences between the glasses were worse than a guess of none. In Pd–Si, r²SCAN's solution energy matched one that we derived from an isotherm, which is unsure by about 30%, while PBEsol's was 140% deeper and RPBE's about zero. The measured Fe–Ni glasses mostly had P or Mo too. A sample's H may fill its deepest sites, and against heavily loaded Ni–Zr and Ti–Ni our activation energies are about 70% higher.", "known_errors": "Six cells with H, O or F were repeated in r²SCAN in four ways: on a 3×3×3 mesh, at 600 eV with more exact PAW files, relaxed on the final settings, and in a second program (our DFT code). The activation energy of diffusion moved by at most 0.08 eV or 6%, and the solution energy by at most 0.03 eV or 14% for H, and 0.11 eV or 3% for O and F. The search can err by more. A harder map, from another seed, changed neither energy in three cells with H. In six with O or F it left the solution energy alone, and changed the activation energy by −7 to +3%, or once by −13% through a fall of the glass's own. In three with Cl it moved the solution energy by −0.9 to +0.2 eV (up to 70%), and the activation energy by −8 to +39%. Relaxing four more sites in DFT gave a lower total energy in 2 of 12 cells with O or F, by 8 and 24% of the activation energy, perhaps through falls of the glass's own. No other guest had these tests. They came before a further search, with the guest in each host atom's place, which a cell names if it had it. Between the cells of one glass, the activation energy of diffusion has a standard deviation of about 15%. The solution energy's is 0.06 eV for H in alloys and 0.2 eV in nitrides and carbides (of a typical 0.4 eV), 0.2 to 0.3 eV for N, O and F (about 10%), 0.3 to 0.4 eV for B, C and Cl (35 to 50%), and 0.2, 0.45 and 0.7 eV for He, S and Ar (about 20%). Br's is 0.7 eV, as large as its typical value. A smaller difference between two hosts may be chance.", "the_host": {"cells": "3 periodic cells with no surface, chosen from four or five for a low energy and no strong Bragg peak, though so small a cell can be partly ordered or demixed. Learned potentials quenched them from the melt (NEP89, under 1 GPa, at about 1 and 30 K/ps). The learned PET-MAD-S 1.6 annealed each briefly and kept whichever of 560 or more local disturbances, swaps of unlike atoms among them, lowered it, and r²SCAN relaxed it to about zero stress, in our DFT code, which also gave its density and modulus. Such a glass can still settle further, and a deposited film can be more porous, less pure or crystalline.", "atoms_in_a_cell": {"Cu": 60, "Zr": 40}, "density_g_cm3": 7.67, "rough_bulk_modulus_GPa": 130.0}, "definitions": "The guest is one added, neutral atom in a cell of fixed size. No atom is taken out, so a slow reaction with the film could end lower. Its solution energy is that of the lowest site found, over the glass and one atom's share of H₂ gas, in the same method. The activation energy of permeation is that of the highest saddle on the lowest chain of hops found that repeats without end, in whichever direction is easiest, from the same zero, and can be negative. That of diffusion is the difference of the two. Both are for a dilute guest that has found the lowest site, with no pores, surfaces or other guests, and none of the three includes vibrations. A chain restores the glass once in each period, so any easier way that leaves it changed, as by trading places with its atoms, is missed. Sites at which the potential shows that the glass has had a fall of its own aren't used. Where DFT still finds that the glass's moves at the site or the saddle lower it without the guest, that energy counts from the lower glass. The guest's own damage can hide such a fall, and none is taken out of the total energies of the chain and the other places. Vibrations are the guest's own, harmonic, with the host held, and at the saddle the two highest count. All three can be real there, since the unstable mode also moves the host. A zero-point term is to be added to its energy. D can be off by several orders of magnitude, and by most when cold. It's the chain's mean squared jump times the quantum harmonic rate from the lowest site over the highest saddle, with no tunnelling, no other sites filled and no other saddles. Its mean over the cells is geometric. A partial volume comes from the rise in pressure and the host's rough bulk modulus, and so does the estimated change at a relaxed volume, which isn't included in any value. Neighbours are at most 15% farther than the nearest atom, or 28% once each distance is divided by the sum of the two covalent radii. atoms_near gives the x, y and z from the guest, in Å, of the atoms within 3.4 Å. Charges are Bader's.", "means_over_the_cells": {"solution_energy_eV": {"r²SCAN": -0.91, "PBEsol": -0.97, "RPBE": -0.67}, "activation_energy_of_permeation_eV": {"r²SCAN": -0.12, "PBEsol": -0.22, "RPBE": 0.05}, "activation_energy_of_diffusion_eV": {"r²SCAN": 0.79, "PBEsol": 0.75, "RPBE": 0.72}, "zero-point_terms_eV": {"r²SCAN": {"solution_energy": 0.07, "activation_energy_of_permeation": 0.02, "activation_energy_of_diffusion": -0.05}}, "log10_of_D_in_m²_per_s": {"25 °C": {"r²SCAN": -19.4, "PBEsol": -18.7, "RPBE": -18.3, "spread": 1.1}, "100 °C": {"r²SCAN": -16.8, "PBEsol": -16.2, "RPBE": -15.9, "spread": 0.9}, "400 °C": {"r²SCAN": -12.1, "PBEsol": -11.8, "RPBE": -11.6, "spread": 0.5}}, "log10_of_the_ideal_gas's_pressure_in_bar_that_half_fills_the_lowest_site": {"25 °C": {"r²SCAN": -23.1, "PBEsol": -25.1, "RPBE": -15.0, "spread": 10.1}, "100 °C": {"r²SCAN": -17.1, "PBEsol": -18.7, "RPBE": -10.6, "spread": 8.1}, "400 °C": {"r²SCAN": -6.3, "PBEsol": -7.2, "RPBE": -2.7, "spread": 4.5}}}, "methods_agree_on_the_sign_of": {"solution_energy": true, "activation_energy_of_permeation": false}, "methods'_spread_as_a_%_of_the_activation_energy_of_diffusion": 8, "by_cell": {"cell 1": {"search": "On the potential, 413 starts, 100 shakes of the lower sites and 267 rough paths gave sites at 220 places over 1 Å apart, and 53 saddles.", "solution_energy_eV": {"r²SCAN": -0.92, "PBEsol": -0.98, "RPBE": -0.68}, "activation_energy_of_permeation_eV": {"r²SCAN": -0.11, "PBEsol": -0.23, "RPBE": 0.08}, "activation_energy_of_diffusion_eV": {"r²SCAN": 0.81, "PBEsol": 0.75, "RPBE": 0.76}, "r²SCAN": {"lowest_site": {"neighbours_Å": "Zr 2.05, Zr 2.06, Zr 2.13, Zr 2.15", "charge_e": -0.76, "cell's_moment_μB": {"with_the_guest": 0.0, "glass_alone": 0.0}, "wavenumbers_per_cm": "1040, 1105, 1176", "partial_volume_Å³": 1.7, "estimated_change_at_a_relaxed_volume_eV": 0.0, "host's_largest_move_Å": "Zr 0.05", "without_the_guest": "the glass relaxes back", "atoms_near": "Zr 2.00 0.40 -0.21; Zr -0.09 -0.45 2.00; Zr -0.27 -1.83 -1.05; Zr -0.90 1.95 -0.12; Cu -1.91 0.26 -2.11; Cu -2.62 0.10 1.15; Cu 1.66 -2.13 1.01; Cu 0.95 2.38 1.81; Cu 1.71 -0.63 -2.65; Cu -2.86 -1.45 -0.63"}, "highest_saddle": {"neighbours_Å": "Cu 1.67, Zr 2.07, Zr 2.14, Zr 2.33", "charge_e": -0.61, "cell's_moment_μB": {"with_the_guest": 0.0, "glass_alone": 0.0}, "wavenumbers_per_cm": "353i, 987, 1319", "partial_volume_Å³": 2.1, "estimated_change_at_a_relaxed_volume_eV": 0.0, "host's_largest_move_Å": "Zr 0.22", "without_the_guest": "the glass relaxes back", "atoms_near": "Cu 1.42 -0.80 0.38; Zr -1.86 -0.86 -0.26; Zr 0.85 1.30 -1.47; Zr -0.35 -0.16 2.30; Cu 1.86 1.46 1.15; Zr 0.62 -1.92 -1.81; Cu -2.00 1.77 -0.71"}, "total_energies_over_the_lowest_site's_on_the_searches'_settings_eV": {"an_even_sample_of_the_places": [["1 Cu, 4 Zr", 0.4], ["2 Cu, 3 Zr", 0.52], ["1 Cu, 3 Zr", 0.51], ["2 Cu, 3 Zr", 0.7], ["2 Cu, 3 Zr", 0.83], ["2 Cu, 2 Zr", 0.88], ["2 Cu, 2 Zr", 0.96], ["2 Cu, 3 Zr", 0.96], ["2 Cu, 2 Zr", 1.05], ["2 Cu, 2 Zr", 1.13]], "one_period_of_the_chain": [{"from": "3 Cu, 4 Zr", "site_eV": 0.52, "jump_Å": 2.1, "through": "1 Cu, 3 Zr", "converged_saddle_eV": 0.84}, {"from": "1 Cu, 3 Zr", "site_eV": 0.5, "jump_Å": 0.8, "saddle": "none on the potential"}, {"from": "1 Cu, 3 Zr", "site_eV": 0.5, "jump_Å": 1.6, "through": "1 Cu, 2 Zr", "top_eV": 0.78}, {"from": "1 Cu, 3 Zr", "site_eV": 0.4, "jump_Å": 1.5, "through": "1 Cu, 2 Zr", "top_eV": 0.71}, {"from": "2 Cu, 3 Zr", "site_eV": 0.56, "jump_Å": 1.4, "through": "1 Cu, 2 Zr", "top_eV": 0.7}, {"from": "1 Cu, 3 Zr", "site_eV": 0.43, "jump_Å": 1.4, "through": "3 Zr", "top_eV": 0.42}, {"from": "4 Zr", "site_eV": 0.06, "jump_Å": 1.2, "saddle": "none on the potential"}, {"from": "1 Cu, 3 Zr", "site_eV": 0.57, "jump_Å": 1.4, "through": "1 Cu, 3 Zr", "top_eV": 0.86}, {"from": "1 Cu, 3 Zr", "site_eV": 0.68, "jump_Å": 1.8, "through": "1 Cu, 3 Zr", "top_eV": 0.83}, {"from": "1 Cu, 3 Zr", "site_eV": 0.51, "jump_Å": 1.9, "through": "1 Cu, 2 Zr", "top_eV": 0.85}, {"from": "1 Cu, 3 Zr", "site_eV": 0.49, "jump_Å": 0.6, "through": "1 Cu, 4 Zr", "top_eV": 0.49}]}}}, "cell 2": {"search": "On the potential, 415 starts, 100 shakes of the lower sites and 428 rough paths gave sites at 213 places over 1 Å apart, and 88 saddles. No saddles were found to join 2 of the paths that were refined, which count by their highest points.", "solution_energy_eV": {"r²SCAN": -0.91, "PBEsol": -0.98, "RPBE": -0.67}, "activation_energy_of_permeation_eV": {"r²SCAN": -0.11, "PBEsol": -0.19, "RPBE": 0.09}, "activation_energy_of_diffusion_eV": {"r²SCAN": 0.8, "PBEsol": 0.78, "RPBE": 0.75}, "r²SCAN": {"lowest_site": {"neighbours_Å": "Zr 2.07, Zr 2.12, Zr 2.12, Zr 2.14", "charge_e": -0.73, "cell's_moment_μB": {"with_the_guest": 0.0, "glass_alone": 0.0}, "wavenumbers_per_cm": "922, 1092, 1135", "partial_volume_Å³": 1.2, "estimated_change_at_a_relaxed_volume_eV": 0.0, "host's_largest_move_Å": "Zr 0.05", "without_the_guest": "the glass relaxes back", "atoms_near": "Zr -1.19 -1.65 0.40; Zr -0.61 1.37 1.50; Zr 2.09 -0.18 0.34; Zr -0.07 0.04 -2.14; Cu -2.28 1.13 -0.68; Cu 1.06 -2.33 -1.26; Cu 1.15 -2.51 1.33; Cu 0.57 -0.73 2.96; Cu 1.74 2.50 0.74; Cu -0.37 3.11 -0.58"}, "highest_saddle": {"neighbours_Å": "Cu 1.62, Zr 1.97, Zr 1.98, Zr 2.46", "charge_e": -0.61, "cell's_moment_μB": {"with_the_guest": 0.0, "glass_alone": 0.0}, "wavenumbers_per_cm": "671i, 1375, 1586", "partial_volume_Å³": 2.9, "estimated_change_at_a_relaxed_volume_eV": 0.0, "host's_largest_move_Å": "Cu 0.69", "without_the_guest": "the glass relaxes back", "atoms_near": "Cu -0.17 1.60 0.25; Zr -0.22 -1.18 1.56; Zr 0.17 -0.55 -1.89; Zr 2.35 0.38 0.63; Zr -2.55 -0.24 -0.26; Cu 1.73 -2.16 -0.18; Cu 1.59 1.62 -1.70; Cu -1.62 1.88 -1.95; Cu 0.64 1.28 2.88"}, "total_energies_over_the_lowest_site's_on_the_searches'_settings_eV": {"an_even_sample_of_the_places": [["4 Zr", 0.25], ["1 Cu, 3 Zr", 0.4], ["2 Cu, 3 Zr", 0.51], ["2 Cu, 3 Zr", 0.65], ["2 Cu, 3 Zr", 0.7], ["2 Cu, 3 Zr", 0.73], ["2 Cu, 2 Zr", 0.87], ["1 Cu, 2 Zr", 0.84], ["2 Cu, 2 Zr", 1.06], ["3 Cu, 1 Zr", 1.23]], "one_period_of_the_chain": [{"from": "1 Cu, 3 Zr", "site_eV": 0.69, "jump_Å": 1.4, "through": "1 Cu, 3 Zr", "converged_saddle_eV": 0.83}, {"from": "1 Cu, 3 Zr", "site_eV": 0.63, "jump_Å": 1.4, "through": "1 Cu, 3 Zr", "top_eV": 0.75}, {"from": "1 Cu, 3 Zr", "site_eV": 0.41, "jump_Å": 0.1, "through": "1 Cu, 3 Zr", "top_eV": 0.39}, {"from": "1 Cu, 3 Zr", "site_eV": 0.36, "jump_Å": 1.1, "through": "3 Zr", "top_eV": 0.43}, {"from": "1 Cu, 3 Zr", "site_eV": 0.46, "jump_Å": 2.2, "through": "1 Cu, 3 Zr", "top_eV": 0.8}, {"from": "1 Cu, 3 Zr", "site_eV": 0.33, "jump_Å": 1.3, "through": "1 Cu, 4 Zr", "top_eV": 0.55}, {"from": "1 Cu, 3 Zr", "site_eV": 0.52, "jump_Å": 1.1, "saddle": "none on the potential"}, {"from": "4 Zr", "site_eV": 0.2, "jump_Å": 1.6, "through": "3 Zr", "top_eV": 0.51}, {"from": "4 Zr", "site_eV": 0.23, "jump_Å": 1.8, "through": "1 Cu, 3 Zr", "top_eV": 0.62}, {"from": "1 Cu, 3 Zr", "site_eV": 0.46, "jump_Å": 1.9, "through": "1 Cu, 2 Zr", "top_eV": 0.75}, {"from": "2 Cu, 3 Zr", "site_eV": 0.39, "jump_Å": 0.0, "saddle": "none on the potential"}, {"from": "2 Cu, 3 Zr", "site_eV": 0.39, "jump_Å": 1.6, "through": "1 Cu, 2 Zr", "top_eV": 0.69}, {"from": "1 Cu, 3 Zr", "site_eV": 0.41, "jump_Å": 1.8, "through": "1 Cu, 2 Zr", "top_eV": 0.79}, {"from": "1 Cu, 3 Zr", "site_eV": 0.52, "jump_Å": 1.6, "through": "1 Cu, 3 Zr", "top_eV": 0.74}, {"from": "1 Cu, 3 Zr", "site_eV": 0.53, "jump_Å": 1.4, "through": "1 Cu, 3 Zr", "top_eV": 0.57}, {"from": "1 Cu, 3 Zr", "site_eV": 0.56, "jump_Å": 1.4, "saddle": "none on the potential"}, {"from": "4 Zr", "site_eV": 0.17, "jump_Å": 1.7, "through": "3 Zr", "top_eV": 0.46}, {"from": "1 Cu, 4 Zr", "site_eV": 0.31, "jump_Å": 1.5, "through": "3 Zr", "top_eV": 0.41}, {"from": "4 Zr", "site_eV": 0.01, "jump_Å": 2.4, "through": "1 Cu, 2 Zr", "top_eV": 0.84}, {"from": "1 Cu, 3 Zr", "site_eV": 0.46, "jump_Å": 1.2, "through": "2 Cu, 2 Zr", "top_eV": 0.79}, {"from": "2 Cu, 2 Zr", "site_eV": 0.78, "jump_Å": 1.4, "through": "1 Cu, 2 Zr", "top_eV": 0.81}, {"from": "2 Cu, 2 Zr", "site_eV": 0.54, "jump_Å": 2.4, "through": "1 Cu, 2 Zr", "top_eV": 0.84}, {"from": "1 Cu, 3 Zr", "site_eV": 0.4, "jump_Å": 2.3, "through": "1 Cu, 2 Zr", "top_eV": 0.75}, {"from": "1 Cu, 3 Zr", "site_eV": 0.48, "jump_Å": 2.4, "through": "2 Cu, 2 Zr", "top_eV": 0.79}, {"from": "1 Cu, 3 Zr", "site_eV": 0.49, "jump_Å": 1.7, "through": "1 Cu, 4 Zr", "top_eV": 0.73}, {"from": "2 Cu, 3 Zr", "site_eV": 0.65, "jump_Å": 0.2, "saddle": "none on the potential"}]}}}, "cell 3": {"search": "On the potential, 414 starts, 100 shakes of the lower sites and 290 rough paths gave sites at 224 places over 1 Å apart, and 23 saddles.", "solution_energy_eV": {"r²SCAN": -0.9, "PBEsol": -0.94, "RPBE": -0.65}, "activation_energy_of_permeation_eV": {"r²SCAN": -0.15, "PBEsol": -0.24, "RPBE": 0.0}, "activation_energy_of_diffusion_eV": {"r²SCAN": 0.75, "PBEsol": 0.7, "RPBE": 0.65}, "r²SCAN": {"lowest_site": {"neighbours_Å": "Zr 2.03, Zr 2.05, Zr 2.10, Zr 2.10", "charge_e": -0.73, "cell's_moment_μB": {"with_the_guest": 2.51, "glass_alone": 2.82}, "wavenumbers_per_cm": "1020, 1182, 1255", "partial_volume_Å³": 1.9, "estimated_change_at_a_relaxed_volume_eV": 0.0, "host's_largest_move_Å": "Zr 0.08", "without_the_guest": "the glass relaxes back", "atoms_near": "Zr 0.43 -0.45 -1.93; Zr 1.72 0.87 0.70; Zr -1.49 1.40 0.48; Zr -0.60 -1.86 0.76; Cu -2.33 -0.70 -1.19; Cu 0.41 2.29 -1.46; Cu -0.51 0.22 2.73; Cu 1.87 -2.60 0.41"}, "highest_saddle": {"neighbours_Å": "Cu 1.70, Zr 2.01, Zr 2.06", "charge_e": -0.64, "cell's_moment_μB": {"with_the_guest": 2.65, "glass_alone": 2.82}, "wavenumbers_per_cm": "658i, 925, 1534", "partial_volume_Å³": 2.8, "estimated_change_at_a_relaxed_volume_eV": 0.0, "host's_largest_move_Å": "Cu 0.39", "without_the_guest": "the glass relaxes back", "atoms_near": "Cu -1.23 1.16 -0.18; Zr 1.12 -1.64 -0.32; Zr 1.03 1.25 1.28; Zr -1.15 -1.38 1.92; Zr 1.67 1.05 -1.82; Zr -1.42 -0.34 -2.36; Cu -1.83 -2.08 -0.53; Cu -1.44 1.34 2.35; Cu -3.19 -0.20 0.58; Cu 2.56 -0.83 1.93"}, "total_energies_over_the_lowest_site's_on_the_searches'_settings_eV": {"an_even_sample_of_the_places": [["4 Zr", 0.22], ["1 Cu, 4 Zr", 0.58], ["1 Cu, 3 Zr", 0.5], ["2 Cu, 2 Zr", 0.68], ["2 Cu, 3 Zr", 0.75], ["2 Cu, 2 Zr", 0.82], ["2 Cu, 2 Zr", 0.87], ["2 Cu, 2 Zr", 1.03], ["3 Cu, 1 Zr", 1.12], ["2 Cu, 2 Zr", 1.17]], "one_period_of_the_chain": [{"from": "1 Cu, 3 Zr", "site_eV": 0.57, "jump_Å": 1.5, "through": "1 Cu, 2 Zr", "converged_saddle_eV": 0.81}, {"from": "1 Cu, 4 Zr", "site_eV": 0.55, "jump_Å": 1.6, "through": "1 Cu, 5 Zr", "top_eV": 0.71}, {"from": "1 Cu, 3 Zr", "site_eV": 0.54, "jump_Å": 0.9, "saddle": "none on the potential"}, {"from": "1 Cu, 3 Zr", "site_eV": 0.46, "jump_Å": 0.7, "saddle": "none on the potential"}, {"from": "1 Cu, 3 Zr", "site_eV": 0.39, "jump_Å": 1.7, "through": "3 Zr", "top_eV": 0.6}, {"from": "1 Cu, 4 Zr", "site_eV": 0.4, "jump_Å": 2.2, "through": "1 Cu, 3 Zr", "top_eV": 0.7}, {"from": "1 Cu, 3 Zr", "site_eV": 0.41, "jump_Å": 1.5, "through": "1 Cu, 2 Zr", "top_eV": 0.67}, {"from": "1 Cu, 3 Zr", "site_eV": 0.49, "jump_Å": 1.6, "through": "1 Cu, 4 Zr", "top_eV": 0.71}, {"from": "1 Cu, 3 Zr", "site_eV": 0.7, "jump_Å": 0.8, "through": "1 Cu, 3 Zr", "top_eV": 0.78}, {"from": "1 Cu, 3 Zr", "site_eV": 0.74, "jump_Å": 0.7, "through": "1 Cu, 3 Zr", "top_eV": 0.67}, {"from": "2 Cu, 4 Zr", "site_eV": 0.61, "jump_Å": 1.7, "through": "3 Zr", "top_eV": 0.68}, {"from": "4 Zr", "site_eV": 0.2, "jump_Å": 1.4, "through": "3 Zr", "top_eV": 0.41}, {"from": "4 Zr", "site_eV": 0.22, "jump_Å": 1.7, "through": "3 Zr", "top_eV": 0.72}, {"from": "2 Cu, 4 Zr", "site_eV": 0.59, "jump_Å": 1.5, "through": "3 Zr", "top_eV": 0.67}]}}}}, "run_times": ["r²SCAN relaxation of the glass alone, in VASP, 3 runs (100 atoms): 649 to 1,017 s each on 16 vCPUs (AMD EPYC).", "a map of the guest's sites and hops on the learned potential PET-MAD-S 1.6, 3 runs (101 atoms): 1,031 to 2,502 s each on 32 vCPUs (AMD EPYC).", "r²SCAN single points, relaxations and vibrations at the guest's sites, in VASP, 3 runs (101 atoms): 2,843 to 4,554 s each on 32 vCPUs (AMD EPYC, Intel Xeon).", "final r²SCAN single point without spin, in VASP, 9 runs (100 to 101 atoms): 1,451 to 2,796 s each on 32 vCPUs (AMD EPYC, Intel Xeon).", "final r²SCAN single point with spin, in VASP, 5 runs (100 to 101 atoms): 3,153 to 4,732 s each on 32 vCPUs (AMD EPYC, Intel Xeon).", "r²SCAN single points with and without spin, in VASP, 6 runs (101 atoms): 1,058 to 1,950 s each on 16 vCPUs (AMD EPYC, Intel Xeon).", "final PBEsol single point without spin, in VASP, 9 runs (100 to 101 atoms): 439 to 878 s each on 32 vCPUs (AMD EPYC, Intel Xeon).", "final RPBE single point without spin, in VASP, 9 runs (100 to 101 atoms): 696 to 1,023 s each on 32 vCPUs (AMD EPYC, Intel Xeon).", "r²SCAN relaxation of the glass with its guest taken out, in VASP, 6 runs (100 atoms): 767 to 1,446 s each on 16 vCPUs (AMD EPYC).", "r²SCAN single points, saddles and vibrations along the guest's chains of hops, in VASP, 3 runs (101 atoms): 4,415 to 11,017 s each on 32 vCPUs (AMD EPYC, Intel Xeon).", "r²SCAN single points of the guest's gas or crystal, in VASP (2 atoms): 302 s on 16 vCPUs (AMD EPYC).", "PBEsol single points of the guest's gas or crystal, in VASP (2 atoms): 202 s on 16 vCPUs (AMD EPYC).", "RPBE single points of the guest's gas or crystal, in VASP (2 atoms): 217 s on 16 vCPUs (AMD EPYC)."]}